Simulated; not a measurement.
{"fragment": "SiHI2", "formula": "SiHI2", "face": "C54-TiSi₂(111)", "about": "Part of a network of reactions for the thermal atomic layer deposition of TiSi2 on itself. The slab was cut from the crystal at rev-vdW-DF2's lattice (a = 4.805, b = 8.267, c = 8.541 Å), and is 6.9 Å thick, with its lowest 42% of atoms held and Si outermost. In rev-vdW-DF2 it had the lowest surface energy of 26 endings of 9 low-index faces that aren't polar, each in its smallest cell, at chemical potentials midway between those of the film's equilibria with its two neighbouring solids. In rev-vdW-DF2's tests of this slab with Cl, CO and an adatom, a finer k-mesh than the energies' moved an energy of adsorption by up to 0.01 eV (1.1%), a wider cell (where the site was the same) by 0.006 eV (0.5%), and more held layers by 0.04 eV (3.5%), where the percentages are of those energies' mean size. The film is taken to be this form of the crystal, though it may grow in another, or be amorphous.", "method": "Plane-wave PAW DFT. rev-vdW-DF2 made the structures and vibrations, from starts that learned potentials proposed, and r²SCAN+rVV10, optB88-vdW and RPBE are single points on those structures. optB88-vdW is close kin to rev-vdW-DF2, so their agreement shows little, and RPBE has no dispersion, so it binds large fragments too weakly. A star marks what is adsorbed. Each fragment is alone in its cell on a clean face, where a film that grows is crowded and rough. Energies are electronic, with no zero-point energy unless they say so. The slab is Ti24Si48, with its lowest 30 atoms held, in a cell of 1.36 nm² by 22.5 Å, with a dipole correction. Its k-mesh is 2×2 shifted for structures and 3×3 for energies, which are extrapolated from a Gaussian smearing of 0.2 eV. Each energy had a search for lower electronic states. rev-vdW-DF2's also tested for a magnet, and the other methods have spin only where it found one. Free molecules and solids were relaxed in rev-vdW-DF2 too, in cells and meshes of their own, and each method has one cutoff for them and the slab. Atoms count as bonded within 1.22 times the sum of their covalent radii plus 0.1 Å, and hollows of different stacking aren't told apart. Wavenumbers are with the slab held still, so by the reduced mass the stretch of a bond to one of its atoms is too low, by up to about half where that atom is much the lighter.", "search": "The learned potential PET-MAD relaxed 112 starts, which were made by docking it at random sites. It then tried 64 changes to the lowest. Another learned potential relaxed 144 more starts. DFT relaxed 5 of the proposed structures.", "known_errors": ["Against 9 binding energies of H, O and small molecules on Ru, Rh and Ir, derived from measurements, the mean absolute error was 0.33 eV (29% of the mean size) in rev-vdW-DF2, 0.49 (43%) in r²SCAN+rVV10, 0.33 (29%) in optB88-vdW and 0.29 (25%) in RPBE. In rev-vdW-DF2, all of them were too strong. RPBE's error is mostly that of NH₃ and two alkanes, which it binds too weakly or not at all. In rev-vdW-DF2, 7 differences between them of over 0.2 eV (0.61 on average) were 25% off, and 100% had the right sign. So rev-vdW-DF2 missed our pass mark (0.2 eV and 25%, with differences under 50% off and 85% right in sign). Trends between faces are barely tested. No measured case had a halogen, a precursor or a large ligand, or was on Mo or a compound.", "A random 75 early fragments were searched again, about three times as hard and from another seed. In rev-vdW-DF2 that found a state over 0.1 eV lower (3% of a mean formation energy) in 6 of them, by at most 0.8 eV. The larger ones among them had had about 50 to 65 starts on PET-MAD, where later ones have 112."], "first_starts_that_became_something_else_on_PET-MAD": {"SiHI* + I*": 10, "SiH* + 2 I*": 7, "SiI* + H* + I*": 2}, "formation_energy_eV": {"reaction": "2 HI(g) + SiH4(g) → SiHI2* + 2.5 H2(g)", "rev-vdW-DF2": -2.48, "r²SCAN+rVV10": -2.45, "optB88-vdW": -2.49, "RPBE": -1.47, "range": "1.02 eV, 46% of their mean size (0.04 eV without RPBE)", "signs": "agree"}, "in_rev-vdW-DF2": {"bonded": "I to 1 Si; Si to 1 Si and 1 Ti", "bonds_to_the_slab_Å": {"I1–Si(s)": [2.99], "Si2–Ti(s)": [2.56], "Si2–Si(s)": [2.77]}, "own_bonds_Å": {"I1–Si2": 2.64, "Si2–H3": 1.5, "Si2–I4": 2.55}, "bader_charge_e": -0.4, "bader_charges_e": {"I1": -0.4, "Si2": 1.08, "H3": -0.62, "I4": -0.46}, "work_function_eV": {"clean": 4.68, "with_it": 5.01}, "d_band_centre_of_the_bonded_atoms_when_clean_eV": 1.13, "largest_move_of_a_slab_atom_Å": 0.15, "wavenumbers_cm-1": "15 18 35 58 68 84 187 255 307 660 691 2076", "poses_and_their_eV_above_it_on_the_structures_mesh": [["I to 1 Si; Si to 1 Si and 1 Ti", 0.0], ["Si to 1 Si and 1 Ti; I to 1 Si", 0.0], ["Si to 1 Si and 1 Ti; I to 1 Si", 0.02], ["Si to 1 Si and 1 Ti; H to 1 Ti", 0.26]], "structure_Å": "I1 0.00 0.00 2.74; Si2 -2.01 -1.26 1.57; H3 -3.05 -0.55 2.39; I4 -1.98 -3.50 2.78; Si(s) -0.84 1.06 0.06; Ti(s) -2.14 -1.01 -0.97; Si(s) -3.74 -2.75 0.01"}, "run_times": ["a search for a fragment's poses with the learned potential PET-MAD (76 atoms): 367 s on 16 vCPUs (AMD EPYC).", "relaxations with a learned potential, and not DFT (76 atoms): 22 s on one shared H100.", "rev-vdW-DF2 relaxation of a slab, 6 runs (72 to 76 atoms): 25 to 180 s each on 16 vCPUs (AMD EPYC).", "rev-vdW-DF2 single point on a slab, with a search for lower electronic states, 3 runs (72 to 76 atoms): 15 to 233 s each on 16 vCPUs (AMD EPYC).", "r²SCAN+rVV10 single point on a slab, with a search for lower electronic states, 2 runs (72 to 76 atoms): 68 to 110 s each on 16 vCPUs (AMD EPYC).", "optB88-vdW single point on a slab, with a search for lower electronic states, 2 runs (72 to 76 atoms): 23 to 73 s each on 16 vCPUs (AMD EPYC).", "RPBE single point on a slab, with a search for lower electronic states, 2 runs (72 to 76 atoms): 31 to 46 s each on 16 vCPUs (AMD EPYC).", "rev-vdW-DF2 force constants of an adsorbate by finite differences in the DFT code (76 atoms): 278 s on 16 vCPUs (AMD EPYC)."]}